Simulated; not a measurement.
{"formula": "SrPd4Ag8", "space_group": "I4/mmm", "property": "orbital make-up of the electronic states", "method": {"name": "r²SCAN, with Löwdin's projections of the states", "program": "our DFT code", "known_error": "In our tests on 61 crystals, our DFT code and VASP agreed within 0.05 eV on a centre and 1 point on a share nine times in ten, but another choice of orbitals often changes a share by 10 to 60% of itself, and typically moves a centre by 0.1 eV, or by 0.3 for an early metal's d and 0.7 for a metal's p."}, "notes": ["Our DFT code projects the states on free atoms' orbitals, made orthogonal by Löwdin's method, and our own script averages over energy, so counts and shares are approximate.", "A shell's centre is the mean energy of the middle 80% of its filled states, over all its element's atoms, and its marks are the means around their 10% and 90% points. Its count includes its share of the bonds, so a formally empty shell has one too.", "Energies are from the Fermi level, and states are counted down to −12 eV. A shell may have gaps between its marks, so its centre is a mean and needn't be a level. Weight in a distant band can pull a mark far out, and the centre too.", "Densities of states are of both spins, and are converged to about 5%, except beside narrow peaks and in dips. Those at the Fermi level are averaged over about 0.1 eV, so beside a steep edge they take in its tail.", "The empty d shell of Sr is projected on for the shares, and not for the counts.", "The d shell of Sr is wide enough to take in part of the neighbours' states, so its weight at the Fermi level can be too high."], "caution": "Some of these results are doubtful; see the notes after them.", "structure": {"cell": {"a": 9.345, "c": 5.459}, "sites": [["Sr", "2a", 0, 0, 0], ["Pd", "8f", 0.25, 0.25, 0.25], ["Ag", "8i", 0.3494, 0, 0], ["Ag", "8j", 0.2769, 0.5, 0]], "relaxed_in": "r²SCAN", "starting_structure": "a calculated one from the Alexandria database"}, "values": {"filled_shells": {"Pd 4d": {"electrons_per_atom": 9.5, "centre_eV": -2.36, "lower_mark_eV": -4.9, "upper_mark_eV": -1.1}, "Ag 4d": {"electrons_per_atom": 9.9, "centre_eV": -4.61, "lower_mark_eV": -5.6, "upper_mark_eV": -3.0}}, "states_at_the_fermi_level_per_eV_per_atom": 0.28, "mean_states_per_eV_per_atom_in_ranges_from_the_fermi_level": {"−1.5 to 0 eV": 0.61, "−0.3 to 0 eV": 0.27, "0 to 0.3 eV": 0.3, "0 to 1.5 eV": 0.3}, "shares_at_the_fermi_level_percent": {"Pd 4d": 27, "Ag 4d": 9, "Sr 4d": 7, "the rest": 57}, "states_at_the_fermi_level_per_eV_per_atom_of_its_element": {"Sr 4d": 0.24, "Pd 4d": 0.24, "Ag 4d": 0.041}}, "ground_state": {"method": "r²SCAN", "program": "our DFT code", "energy_above_hull_meV_per_atom": 20, "magnetic_order": "none"}, "notes_on_the_results": {"notes": ["Within 1.5 eV of the Fermi level the density of states, per eV and atom and averaged over about 0.1 eV, is highest (1.17) at the lower end of that range. Within 1.5 eV of the Fermi level it is lowest (0.26) at −0.25 eV.", "The rest of the states lies in shells that aren't named, such as most elements' outer s, or in no orbital, as between the atoms. At the Fermi level it is so large that the named shells are a poor description. Most metals' empty p shells aren't projected on, so their neighbours' counts and shares take in part of that weight."]}, "run_times": {"this_property": ["Our DFT code, r²SCAN single point with density of states, 2 runs (13 atoms, 8×8×8 k-mesh, 14×14×14 k-mesh for the density of states): 48 to 60 s each on 16 vCPUs (AMD EPYC).", "Of these, the runs added for the analysis of the shells (methods run: r²SCAN) used 16 vCPU-minutes.", "Of these, the runs added for the analysis of the Fermi level (methods run: r²SCAN) used 13 vCPU-minutes.", "A calculation may also rest on runs that weren't added for it."]}}